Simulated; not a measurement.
{"formula": "AcMo(PO4)2", "space_group": "P-3", "property": "band gap", "method": {"name": "HSE06, without phonons or spin–orbit coupling", "program": "dft", "known_error": "In our one test on a magnet of a 4d or 5d metal HSE06's gap was about 2 eV wider than the measured one, and in 44 magnetic insulators of 3d metals it missed by 0.7 eV on average."}, "notes": ["The least direct gap is taken within one spin.", "HSE06's band edges were sought on its k-mesh, at points where the ground state's bands lie at or near their edges, and where its own levels pointed to a narrower gap. So a place that symmetry doesn't fix is usually taken from those bands, and is only rough.", "Excitations within a partly filled d shell can absorb light far below this gap.", "Spin–orbit coupling, which is left out, may change this gap.", "An atomic sphere holds only a third to three quarters of a 4d or 5d ion's spin.", "Coordinates of k are in the reciprocal axes of the conventional cell.", "The remaining notes are on the crystal's structure and ground state.", "The gap in r²SCAN+U may be too narrow, but a U on Mo or W can also open a gap in a crystal that is really a metal.", "r²SCAN+U can choose the wrong magnetic order, or give one to a crystal that really has none."], "caution": "Some of these results are doubtful; see the notes after them.", "structure": {"cell": {"a": 4.98, "c": 7.383}, "sites": [["Ac", "1a", 0, 0, 0], ["Mo", "1b", 0, 0, 0.5], ["P", "2d", "1/3", "2/3", 0.2457], ["O", "2d", "1/3", "2/3", 0.0375], ["O", "6g", 0.0786, 0.3443, 0.3073]], "relaxed_in": "r²SCAN+U (U = 2.7 eV on Mo)", "starting_structure": "a calculated one from the Alexandria database"}, "values": {"band_gap_eV": 3.97, "gap_type": "between opposite spins", "valence_top_at": "L", "conduction_bottom_at": "M", "least_direct_gap_eV": 4.98, "least_direct_gap_at": "near k = (0.35, 0.02, 0.41)", "band_gap_with_spin_orbit_eV": null, "sizes_of_the_largest_moments_within_atomic_spheres_μB": {"Mo": 1.76}}, "ground_state": {"method": "r²SCAN+U", "program": "dft", "energy_above_hull_meV_per_atom": 17, "band_gap_eV": 4.47, "band_gap_with_spin_orbit_eV": 4.45, "magnetic_order": "ferromagnetic", "kind_of_order_is_decided_in_this_method": false}, "notes_on_the_results": {"notes": ["The valence top is in the majority spin, and the conduction bottom in the other.", "HSE06 can hold up moments and open a false gap in a compound of a 4d or 5d metal that is really a metal, as many ruthenates and molybdates are.", "HSE06 with spin–orbit coupling isn't set up here for magnets. The change that the coupling makes in r²SCAN+U would leave a gap of 3.95 eV, but what it does to this partly filled shell there needn't hold in HSE06.", "The remaining notes are on the crystal's structure and ground state.", "The magnetic order is undecided, since the lowest states are too close to rank with confidence.", "The gap depends on the order: in r²SCAN+U and on the same k-points, another state, with opposed spins and no net moment, has a gap that is 0.07 eV wider."]}, "run_times": {"this_property": ["HSE06 single point with band energies (12 atoms, 36 k-points, bands at 3 k-points, spin-polarised): 34 s on 16 vCPUs (Intel Xeon).", "PBEsol+U single point (12 atoms, 18 k-points, spin-polarised): 7 s on 4 vCPUs (Intel Xeon).", "HSE06 single point (12 atoms, 36 k-points, spin-polarised): 7 s on 16 vCPUs (AMD EPYC).", "Together these used 11 vCPU-minutes."]}}